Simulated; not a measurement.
{"series": "AlN with 8 X on cation sites, in a cell of 48 formula units, as a film at -3% strain", "what_changes": "the element X", "about": "These values are gathered from the members' own records, and the series may have further members that aren't given here. A pair of members is compared in the methods that have both. The methods disagree on it if two put it in opposite orders, each by more than any stated margin, and it's otherwise too close to tell if one is within that margin. Signs are counted likewise. A percentage is null where the mean size is within the margin. Agreement between methods doesn't show that they're right.", "quantities": [{"quantity": "the wurtzite phase's gap, in eV", "methods_and_checks": ["DFT, from structures that the learned potential PET-MAD proposed. Each semilocal functional has its own relaxations, and any other method is a single point on those of r²SCAN+rVV10. A film is a bulk cell, strained from its own composition's stress-free wurtzite phase. The gap counts a defect's level. The nearest checks against measurements follow. The HSE06 gap, against AlScN, AlBN, AlYN and ZnMgO films: 12% off on 13 values (mark 10%); the changes are 39% off; 7 of 8 go the right way. This missed our marks."], "members": [{"member": "Sc", "r²SCAN+rVV10": 4.49, "r²SCAN": 4.52, "PBEsol": 3.98, "LDA": 3.98, "HSE06": 5.39}, {"member": "B", "r²SCAN+rVV10": 4.78, "r²SCAN": 4.69, "PBEsol": 4.48, "LDA": 4.52, "HSE06": 5.48}, {"member": "Y", "r²SCAN+rVV10": 3.94, "r²SCAN": 3.96, "PBEsol": 3.3, "LDA": 3.48, "HSE06": 4.7}, {"member": "Gd", "r²SCAN+rVV10": 3.79, "r²SCAN": 3.81, "PBEsol": 3.15, "LDA": 3.33, "HSE06": 4.52}, {"member": "La", "r²SCAN+rVV10": 2.81, "r²SCAN": 2.83, "PBEsol": 2.24, "LDA": 2.33, "HSE06": 3.62}, {"member": "Lu", "r²SCAN+rVV10": 4.3, "r²SCAN": 4.32, "PBEsol": 3.63, "LDA": 3.87, "HSE06": 5.07}, {"member": "In", "r²SCAN+rVV10": 3.47, "r²SCAN": 3.49, "PBEsol": 2.88, "LDA": 3.09, "HSE06": 4.28}], "agreement": {"margin": 0.03, "all methods": {"on_each_member's_sign": {"agree": 7, "disagree": 0}, "on_each_pair's_order": {"agree": 21, "disagree": 0}}, "r²SCAN against r²SCAN+rVV10": {"on_each_member's_sign": {"agree": 7, "disagree": 0}, "on_each_pair's_order": {"agree": 21, "disagree": 0}, "mean_difference": 0.00571, "mean_absolute_difference_as_percent_of_the_mean_size": 0.8, "mean_absolute_difference_in_changes_between_members_as_percent_of_their_mean_size": 4.3}, "PBEsol against r²SCAN+rVV10": {"on_each_member's_sign": {"agree": 7, "disagree": 0}, "on_each_pair's_order": {"agree": 21, "disagree": 0}, "mean_difference": -0.56, "mean_absolute_difference_as_percent_of_the_mean_size": 14.2, "mean_absolute_difference_in_changes_between_members_as_percent_of_their_mean_size": 17.0}, "LDA against r²SCAN+rVV10": {"on_each_member's_sign": {"agree": 7, "disagree": 0}, "on_each_pair's_order": {"agree": 21, "disagree": 0}, "mean_difference": -0.426, "mean_absolute_difference_as_percent_of_the_mean_size": 10.8, "mean_absolute_difference_in_changes_between_members_as_percent_of_their_mean_size": 11.6}, "HSE06 against r²SCAN+rVV10": {"on_each_member's_sign": {"agree": 7, "disagree": 0}, "on_each_pair's_order": {"agree": 21, "disagree": 0}, "mean_difference": 0.783, "mean_absolute_difference_as_percent_of_the_mean_size": 19.9, "mean_absolute_difference_in_changes_between_members_as_percent_of_their_mean_size": 9.6}}}, {"quantity": "the barrier to uniform reversal by the layered hexagonal structure, in meV per formula unit", "methods_and_checks": ["DFT, from structures that the learned potential PET-MAD proposed. Each semilocal functional has its own relaxations, and any other method is a single point on those of r²SCAN+rVV10. A film is a bulk cell, strained from its own composition's stress-free wurtzite phase. A barrier is its top over the starting state, so it leaves out the larger climb from any lower structure on the way. Barriers have no measured values. The nearest checks against measurements follow, for r²SCAN+rVV10. The steepest slope of a uniform reversal's energy against its polarisation, in stress-free cells, against alloy films' coercive fields: 4.0 times as large on 9 values (mark 50%). This missed our marks. In clamped AlScN it's 6 times. Films switch by nuclei and moving walls. That slope's relative changes, against those of coercive fields: the changes are 39% off; 12 of 14 go the right way. This met our marks."], "members": [{"member": "Sc", "r²SCAN+rVV10": 587.3, "r²SCAN": 589.0, "PBEsol": 540.8, "LDA": 552.5, "HSE06": 580.1}, {"member": "B", "r²SCAN+rVV10": 479.0, "r²SCAN": 463.2, "PBEsol": 471.7, "LDA": 494.6, "HSE06": 471.5}, {"member": "Y", "r²SCAN+rVV10": 574.8, "r²SCAN": 564.4, "PBEsol": 546.3, "LDA": 565.3, "HSE06": 565.0}, {"member": "Gd", "r²SCAN+rVV10": 576.0, "r²SCAN": 564.4, "PBEsol": 549.0, "LDA": 568.7, "HSE06": 566.5}, {"member": "La", "r²SCAN+rVV10": 498.7, "r²SCAN": 482.9, "PBEsol": 480.4, "LDA": 499.5, "HSE06": 491.8}, {"member": "Lu", "r²SCAN+rVV10": 618.0, "r²SCAN": 612.8, "PBEsol": 578.2, "LDA": 596.0, "HSE06": 614.5}, {"member": "In", "r²SCAN+rVV10": 723.4, "r²SCAN": 706.1, "PBEsol": 690.0, "LDA": 716.9, "HSE06": 710.7}], "agreement": {"margin": 2.0, "all methods": {"on_each_member's_sign": {"agree": 7, "disagree": 0}, "on_each_pair's_order": {"agree": 18, "disagree": 2, "too_close_to_tell": 1}}, "r²SCAN against r²SCAN+rVV10": {"on_each_member's_sign": {"agree": 7, "disagree": 0}, "on_each_pair's_order": {"agree": 20, "disagree": 0, "too_close_to_tell": 1}, "mean_difference": -10.6, "mean_absolute_difference_as_percent_of_the_mean_size": 1.9, "mean_absolute_difference_in_changes_between_members_as_percent_of_their_mean_size": 8.5}, "PBEsol against r²SCAN+rVV10": {"on_each_member's_sign": {"agree": 7, "disagree": 0}, "on_each_pair's_order": {"agree": 18, "disagree": 2, "too_close_to_tell": 1}, "mean_difference": -28.7, "mean_absolute_difference_as_percent_of_the_mean_size": 4.9, "mean_absolute_difference_in_changes_between_members_as_percent_of_their_mean_size": 17.0}, "LDA against r²SCAN+rVV10": {"on_each_member's_sign": {"agree": 7, "disagree": 0}, "on_each_pair's_order": {"agree": 18, "disagree": 2, "too_close_to_tell": 1}, "mean_difference": -9.1, "mean_absolute_difference_as_percent_of_the_mean_size": 2.4, "mean_absolute_difference_in_changes_between_members_as_percent_of_their_mean_size": 20.3}, "HSE06 against r²SCAN+rVV10": {"on_each_member's_sign": {"agree": 7, "disagree": 0}, "on_each_pair's_order": {"agree": 20, "disagree": 0, "too_close_to_tell": 1}, "mean_difference": -8.16, "mean_absolute_difference_as_percent_of_the_mean_size": 1.4, "mean_absolute_difference_in_changes_between_members_as_percent_of_their_mean_size": 3.6}}}, {"quantity": "the barrier on the lowest free path found, in meV per formula unit", "methods_and_checks": ["DFT, from structures that the learned potential PET-MAD proposed. Each semilocal functional has its own relaxations, and any other method is a single point on those of r²SCAN+rVV10. A film is a bulk cell, strained from its own composition's stress-free wurtzite phase. A barrier is its top over the starting state, so it leaves out the larger climb from any lower structure on the way. On a free path the rows of atoms needn't reverse in step, so its barrier depends on the cell's size. The main method is r²SCAN+rVV10. The other methods have only the saddle that is highest in the main one. Barriers have no measured values. The nearest checks against measurements follow, for r²SCAN+rVV10. The steepest slope of a uniform reversal's energy against its polarisation, in stress-free cells, against alloy films' coercive fields: 4.0 times as large on 9 values (mark 50%). This missed our marks. In clamped AlScN it's 6 times. Films switch by nuclei and moving walls. That slope's relative changes, against those of coercive fields: the changes are 39% off; 12 of 14 go the right way. This met our marks."], "members": [{"member": "Sc", "r²SCAN+rVV10": 86.6, "r²SCAN": 80.8, "PBEsol": 85.3, "LDA": 90.2, "HSE06": 80.0}, {"member": "B", "r²SCAN+rVV10": 83.0, "r²SCAN": 77.5, "PBEsol": 85.5, "LDA": 91.1, "HSE06": 80.0}, {"member": "Y", "r²SCAN+rVV10": 63.7, "r²SCAN": 59.3, "PBEsol": 63.7, "LDA": 67.1, "HSE06": 59.2}, {"member": "Gd", "r²SCAN+rVV10": 64.1, "r²SCAN": 59.4, "PBEsol": 64.2, "LDA": 67.8, "HSE06": 58.7}, {"member": "La", "r²SCAN+rVV10": 52.5, "r²SCAN": 49.2, "PBEsol": 52.1, "LDA": 53.9, "HSE06": 49.6}, {"member": "Lu", "r²SCAN+rVV10": 83.6, "r²SCAN": 78.8, "PBEsol": 81.6, "LDA": 85.8, "HSE06": 76.9}, {"member": "In", "r²SCAN+rVV10": 110.4, "r²SCAN": 103.5, "PBEsol": 109.1, "LDA": 114.5, "HSE06": 103.3}], "agreement": {"margin": 2.0, "all methods": {"on_each_member's_sign": {"agree": 7, "disagree": 0}, "on_each_pair's_order": {"agree": 17, "disagree": 0, "too_close_to_tell": 4}}, "r²SCAN against r²SCAN+rVV10": {"on_each_member's_sign": {"agree": 7, "disagree": 0}, "on_each_pair's_order": {"agree": 18, "disagree": 0, "too_close_to_tell": 3}, "mean_difference": -5.06, "mean_absolute_difference_as_percent_of_the_mean_size": 6.5, "mean_absolute_difference_in_changes_between_members_as_percent_of_their_mean_size": 6.0}, "PBEsol against r²SCAN+rVV10": {"on_each_member's_sign": {"agree": 7, "disagree": 0}, "on_each_pair's_order": {"agree": 18, "disagree": 0, "too_close_to_tell": 3}, "mean_difference": -0.343, "mean_absolute_difference_as_percent_of_the_mean_size": 1.4, "mean_absolute_difference_in_changes_between_members_as_percent_of_their_mean_size": 7.4}, "LDA against r²SCAN+rVV10": {"on_each_member's_sign": {"agree": 7, "disagree": 0}, "on_each_pair's_order": {"agree": 18, "disagree": 0, "too_close_to_tell": 3}, "mean_difference": 3.79, "mean_absolute_difference_as_percent_of_the_mean_size": 4.9, "mean_absolute_difference_in_changes_between_members_as_percent_of_their_mean_size": 10.1}, "HSE06 against r²SCAN+rVV10": {"on_each_member's_sign": {"agree": 7, "disagree": 0}, "on_each_pair's_order": {"agree": 18, "disagree": 0, "too_close_to_tell": 3}, "mean_difference": -5.17, "mean_absolute_difference_as_percent_of_the_mean_size": 6.7, "mean_absolute_difference_in_changes_between_members_as_percent_of_their_mean_size": 9.2}}}, {"quantity": "the polarisation that reverses by the layered hexagonal structure, in μC/cm²", "methods_and_checks": ["DFT, from structures that the learned potential PET-MAD proposed. Each semilocal functional has its own relaxations, and any other method is a single point on those of r²SCAN+rVV10. A film is a bulk cell, strained from its own composition's stress-free wurtzite phase. The nearest checks against measurements follow, for r²SCAN+rVV10. The polarisation, against the remanent one of AlScN, AlBN, AlYN, AlGdN, GaScN and ZnMgO films: 7% off on 15 values (mark 10%); the changes are 37% off; 6 of 6 go the right way. This met our marks."], "members": [{"member": "Sc", "r²SCAN+rVV10": 139.9, "r²SCAN": 139.5, "PBEsol": 139.2, "LDA": 141.4}, {"member": "B", "r²SCAN+rVV10": 156.3, "r²SCAN": 155.6, "PBEsol": 156.9, "LDA": 159.8}, {"member": "Y", "r²SCAN+rVV10": 136.5, "r²SCAN": 136.1, "PBEsol": 135.8, "LDA": 138.1}, {"member": "Gd", "r²SCAN+rVV10": 136.6, "r²SCAN": 136.0, "PBEsol": 135.9, "LDA": 138.3}, {"member": "La", "r²SCAN+rVV10": 136.1, "r²SCAN": 135.4, "PBEsol": 135.6, "LDA": 138.1}, {"member": "Lu", "r²SCAN+rVV10": 137.9, "r²SCAN": 137.4, "PBEsol": 137.2, "LDA": 139.5}, {"member": "In", "r²SCAN+rVV10": 144.9, "r²SCAN": 144.3, "PBEsol": 144.5, "LDA": 147.2}], "agreement": {"margin": 0.3, "all methods": {"on_each_member's_sign": {"agree": 7, "disagree": 0}, "on_each_pair's_order": {"agree": 18, "disagree": 0, "too_close_to_tell": 3}}, "r²SCAN against r²SCAN+rVV10": {"on_each_member's_sign": {"agree": 7, "disagree": 0}, "on_each_pair's_order": {"agree": 20, "disagree": 0, "too_close_to_tell": 1}, "mean_difference": -0.557, "mean_absolute_difference_as_percent_of_the_mean_size": 0.4, "mean_absolute_difference_in_changes_between_members_as_percent_of_their_mean_size": 2.0}, "PBEsol against r²SCAN+rVV10": {"on_each_member's_sign": {"agree": 7, "disagree": 0}, "on_each_pair's_order": {"agree": 18, "disagree": 0, "too_close_to_tell": 3}, "mean_difference": -0.443, "mean_absolute_difference_as_percent_of_the_mean_size": 0.4, "mean_absolute_difference_in_changes_between_members_as_percent_of_their_mean_size": 5.8}, "LDA against r²SCAN+rVV10": {"on_each_member's_sign": {"agree": 7, "disagree": 0}, "on_each_pair's_order": {"agree": 18, "disagree": 0, "too_close_to_tell": 3}, "mean_difference": 2.03, "mean_absolute_difference_as_percent_of_the_mean_size": 1.4, "mean_absolute_difference_in_changes_between_members_as_percent_of_their_mean_size": 9.7}}}]}